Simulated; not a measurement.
{"step": "cyclo[C(CH2O)CHCHCHCH]* + O* → cyclo[C(CHO)CHCHCHCH]* + OH*", "face": "Ir(100)", "about": "Part of a network of reactions for the thermal atomic layer deposition of Ir on itself. The slab was cut from the crystal at rev-vdW-DF2's lattice (a = 3.859 Å), and is 7.7 Å thick, with its lowest 60% of atoms held. In rev-vdW-DF2 its surface energy is 22% above that of the lowest face that was tried, (111). In rev-vdW-DF2's tests of this slab with Cl, CO and an adatom, a finer k-mesh than the energies' moved an energy of adsorption by up to 0.009 eV (0.5%), a wider cell (where the site was the same) by 0.02 eV (0.9%), and more held layers by 0.06 eV (3.3%), where the percentages are of those energies' mean size. This face is as it was cut. A real clean Ir(100) takes on a denser, nearly hexagonal top layer, which many adsorbates undo, and which wasn't calculated.", "method": "Plane-wave PAW DFT in our DFT code. rev-vdW-DF2 made the structures and vibrations, from starts that learned potentials proposed, and r²SCAN+rVV10, optB88-vdW and RPBE are single points on those structures. optB88-vdW is close kin to rev-vdW-DF2, so their agreement shows little, and RPBE has no dispersion, so it binds large fragments too weakly. A star marks what is adsorbed. Each fragment is alone in its cell on a clean face, where a film that grows is crowded and rough. Energies are electronic, with no zero-point energy unless they say so. The slab is Ir80, with its lowest 48 atoms held, in a cell of 1.19 nm² by 25 Å, with a dipole correction. Its k-mesh is 2×2 shifted for structures and 3×3 shifted for energies, which are extrapolated from a Gaussian smearing of 0.2 eV. Each energy had a search for lower electronic states. rev-vdW-DF2's also tested for a magnet, and the other methods have spin only where it found one. Wavenumbers are with the slab held still, so by the reduced mass the stretch of a bond to one of its atoms is too low, by up to about half where that atom is much the lighter. Reactants and products are each at their lowest found, and apart, from runs that aren't among those timed here. Atoms count as bonded within 1.22 times the sum of their covalent radii plus 0.1 Å, and hollows of different stacking aren't told apart.", "search": "The learned potential PET-MAD began 18 scans and 40 guesses with the bonds half made, and refined the lowest, which it also tried at 24 other places. Another learned potential climbed from 32 copies of the lowest tops. DFT tried 2 of the lowest paths, and a lower one may exist. Moves between sites and conformers are taken to be faster than the step. One calculator jumped between all these structures, which is the likely cause of any warning on its trajectory's energy.", "known_errors": ["Against 15 barriers of small molecules on Ru, Rh, Ir and NiAl, derived from measurements (three are those of functionals that match molecular beams, one of them RPBE), the mean absolute error was 0.41 eV (46% of the mean size) in rev-vdW-DF2, 0.50 (55%) in r²SCAN+rVV10, 0.35 (39%) in optB88-vdW and 0.16 (18%) in RPBE. On average rev-vdW-DF2 put the 7 from the gas 0.56 eV (77%) too low, the 5 splittings on the surface 0.29 eV (31%) too low and the 3 recombinations 0.28 eV (22%) too high. In rev-vdW-DF2, 29 differences between them of over 0.2 eV (0.87 on average) were 58% off, and 86% had the right sign. So rev-vdW-DF2 missed our pass mark (0.2 eV and 25%, with differences under 50% off and 85% right in sign). RPBE met it. Trends between faces are barely tested. No measured case had a halogen, a precursor or a large ligand, or was on Mo or a silicide.", "A random 162 steps were searched again on PET-MAD alone, about three times as hard and from another seed. In rev-vdW-DF2 its top was over 0.1 eV lower (about 14% of a typical barrier) in 24, and that much higher in 11. Only 10 of the lower ones were converged saddles that lead to the products, and those were at most 0.5 eV lower.", "As a test of the program alone, VASP made r²SCAN+rVV10 single points on the same structures for 1099 steps of smaller fragments without spin. Its barriers differed from our DFT code's by a mean 0.004 eV (0.6% of their mean size), and by at most 0.03."], "outcome": "The top is a saddle that was converged on DFT's forces, with a negative curvature along its mode. DFT relaxations from its two sides gave the structures before and after it. Those could stop at 0.05 eV/Å, so either may be a shelf and no true minimum.", "top_above_the_reactants_eV": {"rev-vdW-DF2": 1.25, "r²SCAN+rVV10": 1.4, "optB88-vdW": 1.28, "RPBE": 1.23, "range": "0.17 eV, 13% of their mean size (0.15 eV without RPBE)"}, "reaction_energy_eV": {"rev-vdW-DF2": -0.07, "r²SCAN+rVV10": -0.12, "optB88-vdW": -0.03, "RPBE": -0.14, "range": "0.11 eV, of values near zero (0.09 eV without RPBE)", "signs": "too near zero to tell"}, "rates": {"about": "By transition-state theory, at kT/h over the highest in free energy of the top and the two sides, with no tunnelling, diffusion or count of equivalent paths. Where two fragments meet, a constant is per site, and is to be multiplied by both coverages. The adsorbate's atoms vibrate harmonically on a rigid slab, with imaginary modes and those under 50 cm⁻¹ raised to that, which understates the entropy of what is loosely bound.", "°C": [200, 300, 400], "forward": {"rev-vdW-DF2_zero_point_change_to_the_top_eV": -0.18, "rev-vdW-DF2_prefactor_over_the_top_at_300_°C_per_s": "8.1e+12", "log10_rate_constant_per_s": {"rev-vdW-DF2": [1.5, 3.5, 5.0], "r²SCAN+rVV10": [-0.2, 2.2, 3.8], "optB88-vdW": [1.1, 3.2, 4.7], "RPBE": [1.6, 3.7, 5.1], "range": [1.8, 1.5, 1.3], "range_without_RPBE": [1.7, 1.3, 1.2]}}, "backward": {"rev-vdW-DF2_zero_point_change_to_the_top_eV": -0.15, "rev-vdW-DF2_prefactor_over_the_top_at_300_°C_per_s": "2.6e+12", "log10_rate_constant_per_s": {"rev-vdW-DF2": [0.0, 2.1, 3.7], "r²SCAN+rVV10": [-2.2, 0.4, 2.2], "optB88-vdW": [0.0, 2.2, 3.8], "RPBE": [-0.6, 1.7, 3.3], "range": [2.2, 1.8, 1.6], "range_without_RPBE": [2.2, 1.8, 1.6]}}}, "in_rev-vdW-DF2": {"apart": {"cyclo[C(CH2O)CHCHCHCH]*": "O to 2 Ir; C to 2 Ir; C to 1 Ir (×4)", "O*": "O to 2 Ir", "OH*": "O to 2 Ir", "cyclo[C(CHO)CHCHCHCH]*": "O to 1 Ir; C to 1 Ir (×6)"}, "along_the_path": {"before": {"eV_against_the_top_on_the_structures_mesh": -1.19, "parting_C2–H3_Å": 1.1, "forming_H3–O14_Å": 3.62, "bonded": "O to 2 Ir (×2); C to 1 Ir (×5)"}, "top": {"eV_against_the_top_on_the_structures_mesh": 0.0, "parting_C2–H3_Å": 1.4, "forming_H3–O14_Å": 1.23, "bonded": "O to 1 Ir; C to 1 Ir (×5); O to 2 Ir"}, "after": {"eV_against_the_top_on_the_structures_mesh": -1.17, "parting_C2–H3_Å": 2.21, "forming_H3–O14_Å": 0.98, "bonded": "O to 1 Ir; C to 1 Ir (×6); O to 2 Ir"}}, "at_the_top": {"bonds_to_the_slab_Å": {"O1–Ir(s)": [2.02], "C5–Ir(s)": [2.11], "C6–Ir(s)": [2.44], "C8–Ir(s)": [2.22], "C10–Ir(s)": [2.2], "C12–Ir(s)": [2.13], "O14–Ir(s)": [2.03, 2.04]}, "own_bonds_Å": {"O1–C2": 1.35, "C2–H3": 1.4, "C2–C5": 1.51, "C5–C6": 1.47, "C6–C8": 1.44, "C8–C10": 1.49, "C5–C12": 1.53, "C10–C12": 1.51, "H3–O14": 1.23}, "bader_charge_e": -1.05, "bader_charges_e": {"O1": -0.95, "C2": 0.49, "C5": -0.09, "C6": -0.09, "C8": -0.09, "C10": -0.09, "C12": -0.1, "O14": -0.84}, "work_function_eV": {"clean": 5.81, "with_it": 4.88}, "d_band_centre_of_the_bonded_atoms_when_clean_eV": -2.02, "largest_move_of_a_slab_atom_Å": 0.12, "wavenumbers_cm-1": "1514i 125 137 140 232 293 316 351 379 392 411 445 453 556 576 607 682 745 785 796 826 873 895 917 949 962 1025 1069 1118 1136 1177 1218 1226 1258 1295 1314 1336 2892 2998 3024 3087 3103", "structure_Å": "O1 0.00 0.00 2.06; C2 -0.42 1.19 2.54; H3 -1.75 1.17 2.10; H4 -0.57 1.16 3.64; C5 0.22 2.44 2.00; C6 -0.43 3.75 2.13; H7 -1.46 3.87 2.45; C8 0.54 4.81 2.14; H9 0.37 5.76 2.65; C10 1.90 4.22 2.03; H11 2.69 4.60 2.69; C12 1.72 2.72 1.98; H13 2.34 2.11 2.66; O14 -2.84 1.03 1.53; Ir(s) -0.19 -0.40 0.09; Ir(s) -0.23 2.35 -0.05; Ir(s) -0.27 5.09 0.10; Ir(s) 2.48 5.03 0.07; Ir(s) 2.47 2.33 0.02; Ir(s) -3.00 2.41 0.06; Ir(s) -2.98 -0.43 0.11"}}, "run_times": ["a search for a fragment's poses with the learned potential PET-MAD (93 atoms): 1,002 s on 16 vCPUs (AMD EPYC).", "a search for a step's saddles with the learned potential PET-MAD (94 atoms): 1,849 s on 16 vCPUs (AMD EPYC).", "rev-vdW-DF2 search for a saddle and its ends in our DFT code, with the learned potential PET-MAD choosing the steps (94 atoms): 1,136 s on 16 vCPUs (AMD EPYC).", "rev-vdW-DF2 relaxation of a slab in our DFT code (80 atoms): 58 s on 16 vCPUs (Intel Xeon).", "rev-vdW-DF2 single point on a slab in our DFT code, with a search for lower electronic states, 3 runs (80 to 94 atoms): 29 to 1,203 s each on 16 vCPUs (AMD EPYC, Intel Xeon).", "r²SCAN+rVV10 single point on a slab in our DFT code, with a search for lower electronic states, 2 runs (80 to 94 atoms): 193 to 676 s each on 16 vCPUs (AMD EPYC, Intel Xeon).", "optB88-vdW single point on a slab in our DFT code, with a search for lower electronic states, 2 runs (80 to 94 atoms): 49 to 168 s each on 16 vCPUs (AMD EPYC).", "RPBE single point on a slab in our DFT code, with a search for lower electronic states, 2 runs (80 to 94 atoms): 56 to 117 s each on 16 vCPUs (AMD EPYC, Intel Xeon).", "searches for saddles and their ends with a learned potential, and not DFT (94 atoms): 6 s on one shared H100.", "rev-vdW-DF2 force constants of an adsorbate by finite differences in our DFT code, 3 runs (94 atoms): 560 to 1,015 s each on 16 vCPUs (AMD EPYC, Intel Xeon)."]}